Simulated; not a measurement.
{"step": "H2O* + Cl* → HCl* + OH*", "covered_by": "Cl*, 6 in the cell, or 6.0 a nm²", "face": "Rh(111)", "about": "Part of a network of reactions for the thermal atomic layer deposition of Rh on itself. The slab was cut from the crystal at rev-vdW-DF2's lattice (a = 3.811 Å), and is 6.6 Å thick, with its lowest 50% of atoms held. In rev-vdW-DF2's tests of this slab with Cl, CO and an adatom, a finer k-mesh than the energies' moved an energy of adsorption by up to 0.01 eV (0.6%), a wider cell (where the site was the same) by 0.04 eV (2.1%), and more held layers by 0.06 eV (3.0%), where the percentages are of those energies' mean size. The clean slab has no moment in rev-vdW-DF2, but r²SCAN+rVV10 has a magnetic state that is 3 meV an atom lower, which isn't used.", "method": "Plane-wave PAW DFT in our DFT code. rev-vdW-DF2 made the structures and vibrations, from starts that learned potentials proposed, and r²SCAN+rVV10, optB88-vdW and RPBE are single points on those structures. optB88-vdW is close kin to rev-vdW-DF2, so their agreement shows little. RPBE has no dispersion, so it binds large fragments too weakly, to the slab and to each other. A star marks what is adsorbed. Energies are electronic, with no zero-point energy unless they say so. PET-MAD ran with D3 dispersion. The slab is Rh64, with its lowest 32 atoms held, in a cell of 1.01 nm² by 25 Å, with a dipole correction. Its k-mesh is 2×2 shifted for structures and 3×3 shifted for energies, which are extrapolated from a Gaussian smearing of 0.2 eV. Each energy had a search for lower electronic states. rev-vdW-DF2's also tested for a magnet, and the other methods have spin only where it found one. In a bond or a structure the slab's atoms are marked (s) and the layer's (l), and z is from the slab's highest atom under the layer alone. Atoms count as bonded within 1.22 times the sum of their covalent radii plus 0.1 Å, and hollows of different stacking aren't told apart. Wavenumbers are with the slab held still, so by the reduced mass the stretch of a bond to one of its atoms is too low, by up to about half where that atom is much the lighter. The layer is held still too, so the stretch of a heavy atom's bond to one of its light atoms can be several times too low. The layer's copies are spectators, and whatever the equation names is added to them. Every structure has that same count, which stay whole on the slab but are arranged anew, and its energy is taken against the layer alone, as its own search arranged it, which needn't be the lowest way. What is added can squeeze the spectators into the rest of a small cell, which can cost more than on a wide face at this coverage. Only a metal atom that is added, bare or in a complex, may bond to spectators, and not if one of its ligands is their like. Any other bond to one counts as another species, and so as another step. Whether such a layer would form, or last at a process's temperature, isn't tested here. Each reactant and product is at its lowest found, in a cell of its own with the whole layer.", "the_layer_alone_in_rev-vdW-DF2": {"copies_by_their_bonds": {"Cl to 3 Rh": 4, "Cl to 2 Rh": 2}}, "search": "The learned potential PET-MAD began 18 scans and 40 guesses with the bonds half made, tried tops in 112 further arrangements of the spectators, and refined the lowest. DFT tried 3 of its lowest paths, and a lower one may exist. Moves between sites, of the spectators too, are taken to be faster than the step.", "known_errors": ["Against 15 barriers of small molecules on Ru, Rh, Ir and NiAl, derived from measurements (three are those of functionals that match molecular beams, one of them RPBE), the mean absolute error was 0.41 eV (46% of the mean size) in rev-vdW-DF2, 0.50 (55%) in r²SCAN+rVV10, 0.35 (39%) in optB88-vdW and 0.16 (18%) in RPBE. On average rev-vdW-DF2 put the 7 from the gas 0.56 eV (77%) too low, the 5 splittings on the surface 0.29 eV (31%) too low and the 3 recombinations 0.28 eV (22%) too high. In rev-vdW-DF2, 29 differences between them of over 0.2 eV (0.87 on average) were 58% off, and 86% had the right sign. So rev-vdW-DF2 missed our pass mark (0.2 eV and 25%, with differences under 50% off and 85% right in sign). RPBE met it. Trends between faces are barely tested. No measured case had a halogen, a precursor or a large ligand, or was on Mo or a silicide.", "That check is of clean faces. Among spectators only two values were checked, water's binding among O on Ru and CO's barrier to burning among O on Rh (with 0.44 of a layer, against the measured 0.5), and the mean absolute error was 0.18 eV (20% of the mean size) in rev-vdW-DF2, 0.33 (37%) in r²SCAN+rVV10, 0.18 (21%) in optB88-vdW and 0.27 (30%) in RPBE. These are too few for a pass.", "A lower arrangement may exist. A fragment that is no step's reactant has seldom had such a start.", "Of 161 random states and tops on covered faces, a search twice as long from another seed found one lower by over 0.1 eV for 29 (18%), by 1.12 eV at most, and only a higher one for 25. It found one for 1 of the 2 that had none.", "In 14 random cases with no spin in the narrower cells, VASP's r²SCAN+rVV10 gave the saddles' heights over their two ends within 0.008 eV of this program's on average (1.0% of their mean size), and 0.04 eV at worst."], "outcome": "The top is a saddle that was converged on DFT's forces, with a negative curvature along its mode. DFT relaxations from its two sides gave the structures before and after it. Those could stop at 0.05 eV/Å, so either may be a shelf and no true minimum.", "top_above_the_reactants_eV": {"covered": {"rev-vdW-DF2": 1.46, "r²SCAN+rVV10": 1.68, "optB88-vdW": 1.47, "RPBE": 1.21, "range": "0.47 eV, 32% of their mean size (0.22 eV without RPBE)"}}, "top_above_the_products_eV": {"covered": {"rev-vdW-DF2": 0.19, "r²SCAN+rVV10": 0.33, "optB88-vdW": 0.23, "RPBE": -0.05, "range": "0.38 eV, 190% of their mean size (0.14 eV without RPBE)"}}, "reaction_energy_eV": {"covered": {"rev-vdW-DF2": 1.27, "r²SCAN+rVV10": 1.36, "optB88-vdW": 1.23, "RPBE": 1.26, "range": "0.13 eV, 10% of their mean size (0.13 eV without RPBE)", "signs": "agree"}, "clean": {"rev-vdW-DF2": 1.49, "r²SCAN+rVV10": 1.56, "optB88-vdW": 1.44, "RPBE": 1.52}}, "rates": {"about": "By transition-state theory, at kT/h over the highest in free energy of the top and the two sides, with no tunnelling, diffusion or count of equivalent paths. Where two fragments meet, a constant is per site, and is to be multiplied by both coverages. The adsorbate's atoms vibrate harmonically on a rigid slab, with imaginary modes and those under 50 cm⁻¹ raised to that, which understates the entropy of what is loosely bound. They leave out the layer's own vibrations and the entropy of its arrangements.", "°C": [200, 300, 400], "forward": {"rev-vdW-DF2_zero_point_change_to_the_top_eV": -0.17, "rev-vdW-DF2_prefactor_over_the_top_at_300_°C_per_s": "1.1e+13", "log10_rate_constant_per_s": {"rev-vdW-DF2": [-0.7, 1.8, 3.5], "r²SCAN+rVV10": [-3.1, -0.2, 1.8], "optB88-vdW": [-0.8, 1.7, 3.4], "RPBE": [0.5, 2.7, 4.3], "range": [3.6, 2.9, 2.5], "range_without_RPBE": [2.4, 2.0, 1.7]}}, "backward": {"rev-vdW-DF2_zero_point_change_to_the_top_eV": -0.06, "rev-vdW-DF2_prefactor_over_the_top_at_300_°C_per_s": "1.9e+13", "log10_rate_constant_per_s": {"rev-vdW-DF2": [11.9, 12.2, 12.4], "r²SCAN+rVV10": [10.5, 11.0, 11.3], "optB88-vdW": [11.4, 11.8, 12.0], "RPBE": [13.0, 13.1, 13.1], "range": [2.5, 2.1, 1.8], "range_without_RPBE": [1.4, 1.2, 1.1]}}}, "in_rev-vdW-DF2": {"apart": {"H2O*": "O to 1 Rh", "Cl*": "Cl to 2 Rh", "HCl*": "Cl to 1 Rh", "OH*": "O to 2 Rh"}, "along_the_path": {"before": {"eV_against_the_top_on_the_structures_mesh": -0.03, "parting_O1–H2_Å": 1.09, "forming_H2–Cl4_Å": 1.73, "bonded": "O to 1 Rh"}, "top": {"eV_against_the_top_on_the_structures_mesh": 0.0, "parting_O1–H2_Å": 1.3, "forming_H2–Cl4_Å": 1.48, "bonded": "O to 1 Rh"}, "after": {"eV_against_the_top_on_the_structures_mesh": -0.01, "parting_O1–H2_Å": 1.49, "forming_H2–Cl4_Å": 1.38, "bonded": "O to 1 Rh"}}, "at_the_top": {"bonds_to_the_slab_Å": {"O1–Rh(s)": [2.03]}, "own_bonds_Å": {"O1–H3": 0.98, "H2–Cl4": 1.48}, "bader_charge_e": -0.51, "bader_charges_e": {"O1": -1.02, "H2": 0.47, "H3": 0.56, "Cl4": -0.52}, "work_function_eV": {"the_layer_alone": 5.45, "with_it": 6.4}, "wavenumbers_cm-1": "266i 41 71 112 127 309 348 783 803 875 1217 3583", "to_the_nearest_spectators_Å": ["H3–Cl(l) 2.71", "Cl4–Cl(l) 3.24", "Cl4–Cl(l) 3.40"], "structure_Å": "O1 0.00 0.00 2.04; H2 0.91 -0.39 2.88; H3 -0.32 0.86 2.38; Cl4 1.89 -0.76 3.92; Rh(s) 0.24 0.09 0.02; Cl(l) -0.34 3.54 1.99; Cl(l) 2.92 -2.97 1.79; Cl(l) 3.02 1.65 1.81"}}, "notes": ["The clean face's top is no saddle.", "Where a top lies below the reactants or the products, the barrier is only the rise to the higher of those."], "run_times": ["a search for a fragment's layers with the learned potential PET-MAD (80 atoms): 1,320 s on 16 vCPUs (AMD EPYC).", "anneals by molecular dynamics, and relaxations with a learned potential, and not DFT (70 atoms): 82 s on one shared H100.", "relaxations with a learned potential, and not DFT (70 atoms): 1 s on one shared H100.", "rev-vdW-DF2 relaxation of a slab in our DFT code, 4 runs (70 atoms): 43 to 54 s each on 16 vCPUs (AMD EPYC).", "rev-vdW-DF2 single point on a slab in our DFT code, with a search for lower electronic states, 4 runs (70 to 74 atoms): 23 to 545 s each on 16 vCPUs (AMD EPYC).", "a search for a fragment's poses with the learned potential PET-MAD (67 atoms): 63 s on 16 vCPUs (AMD EPYC).", "a search for a step's saddles with the learned potential PET-MAD, 2 runs (68 to 74 atoms): 2,214 to 2,869 s each on 16 vCPUs (AMD EPYC, Intel Xeon).", "a search for a fragment's poses among spectators with the learned potential PET-MAD (73 atoms): 297 s on 16 vCPUs (AMD EPYC).", "rev-vdW-DF2 search for a saddle and its ends in our DFT code, with the learned potential PET-MAD choosing the steps (74 atoms): 1,074 s on 16 vCPUs (Intel Xeon).", "r²SCAN+rVV10 single point on a slab in our DFT code, with a search for lower electronic states, 2 runs (70 to 74 atoms): 138 to 337 s each on 16 vCPUs (AMD EPYC, Intel Xeon).", "optB88-vdW single point on a slab in our DFT code, with a search for lower electronic states, 2 runs (70 to 74 atoms): 42 to 53 s each on 16 vCPUs (AMD EPYC).", "RPBE single point on a slab in our DFT code, with a search for lower electronic states, 2 runs (70 to 74 atoms): 34 to 47 s each on 16 vCPUs (AMD EPYC).", "rev-vdW-DF2 force constants of an adsorbate by finite differences in our DFT code (74 atoms): 349 s on 16 vCPUs (AMD EPYC)."]}